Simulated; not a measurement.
{"formula": "Ca2MgZn", "space_group": "Cmcm", "property": "orbital make-up of the electronic states", "method": {"name": "r²SCAN, with Löwdin's projections of the states", "program": "our DFT code", "known_error": "In our tests on 61 crystals, our DFT code and VASP agreed within 0.05 eV on a centre and 1 point on a share nine times in ten, but another choice of orbitals often changes a share by 10 to 60% of itself, and typically moves a centre by 0.1 eV, or by 0.3 for an early metal's d and 0.7 for a metal's p."}, "notes": ["Our DFT code projects the states on free atoms' orbitals, made orthogonal by Löwdin's method, and our own script averages over energy, so counts and shares are approximate.", "A shell's centre is the mean energy of the middle 80% of its filled states, over all its element's atoms, and its marks are the means around their 10% and 90% points. Its count includes its share of the bonds, so a formally empty shell has one too.", "In our tests against measurement (in arXiv:1505.05245 and arXiv:2007.11150), r²SCAN put the d states of Zn and Cd 1.6 to 3.2 eV too high.", "Energies are from the Fermi level, and states are counted down to −17 eV. A shell may have gaps between its marks, so its centre is a mean and needn't be a level. Weight in a distant band can pull a mark far out, and the centre too.", "Densities of states are of both spins, and are converged to about 5%, except beside narrow peaks and in dips. Those at the Fermi level are averaged over about 0.1 eV, so beside a steep edge they take in its tail.", "The empty d shell of Ca is projected on for the shares, and not for the counts.", "The d shell of Ca is wide enough to take in part of the neighbours' states, so its weight at the Fermi level can be too high."], "caution": "Some of these results are doubtful; see the notes after them.", "structure": {"cell": {"a": 9.544, "b": 7.869, "c": 5.95}, "sites": [["Ca", "8g", 0.1814, 0.3569, 0.25], ["Mg", "4a", 0, 0, 0], ["Zn", "4c", 0, 0.6966, 0.25]], "relaxed_in": "r²SCAN", "starting_structure": "a calculated one from the Alexandria database"}, "values": {"filled_shells": {"Zn 3d": {"electrons_per_atom": 10.0, "centre_eV": -7.13, "lower_mark_eV": -7.2, "upper_mark_eV": -7.1}}, "states_at_the_fermi_level_per_eV_per_atom": 0.71, "mean_states_per_eV_per_atom_in_ranges_from_the_fermi_level": {"−1.5 to 0 eV": 0.56, "−0.3 to 0 eV": 0.74, "0 to 0.3 eV": 0.76, "0 to 1.5 eV": 0.73}, "shares_at_the_fermi_level_percent": {"Ca 3d": 52, "the rest": 48}, "states_at_the_fermi_level_per_eV_per_atom_of_its_element": {"Ca 3d": 0.74, "Zn 3d": 0.005}}, "ground_state": {"method": "r²SCAN", "program": "our DFT code", "energy_above_hull_meV_per_atom": 11, "magnetic_order": "none"}, "notes_on_the_results": {"notes": ["Within 1.5 eV of the Fermi level the density of states, per eV and atom and averaged over about 0.1 eV, is highest (0.85) at the upper end of that range. Within 1.5 eV of the Fermi level it is lowest (0.36) at the lower end of that range.", "The rest of the states lies in shells that aren't named, such as most elements' outer s, or in no orbital, as between the atoms. At the Fermi level it is so large that the named shells are a poor description. Most metals' empty p shells aren't projected on, so their neighbours' counts and shares take in part of that weight."]}, "run_times": {"this_property": ["Our DFT code, r²SCAN single point with density of states, 2 runs (8 atoms, 6×6×6 k-mesh, 11×11×11 k-mesh for the density of states): 19 to 21 s each on 16 vCPUs (AMD EPYC).", "Of these, the runs added for the analysis of the shells (methods run: r²SCAN) used 5.1 vCPU-minutes.", "Of these, the runs added for the analysis of the Fermi level (methods run: r²SCAN) used 5.6 vCPU-minutes.", "A calculation may also rest on runs that weren't added for it."]}}